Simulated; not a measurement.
{"material": "amorphous SiO₂/largely crystalline HfO₂ with an oxide layer of 50% Gd and 50% Ti", "family": "dipole layers between amorphous silica and largely crystalline hafnia", "design": {"dopant": "Gd", "codopant": "Ti", "share": 50}, "added_cations_1e14_per_cm2": {"Gd": 3.63, "Ti": 3.63}, "method": "Learned potentials made this structure. NEP89 quenched the two films, and PET-MAD relaxed them, and then, with every mass set to 25 u, melted the middle of the stack at 5000 K, held it at 3200 K for 4.5 ps, cooled it to 1400 K in 9 ps and then to 100 K, and relaxed it. r²SCAN in VASP at 420 eV (PAW, Γ point, dipole correction) then relaxed it for up to 12 steps, towards 0.12 eV/Å. Atoms tagged 0 stayed where the potentials put them, and those tagged 2 moved as one body. A threshold shift is the vacuum step of a blank, which is the same stack with a layer of HfO₂, less this stack's. The learned potential is poor for open 4f shells, so it melted Y in place of Gd, and only the DFT relaxation tells the two apart. There Gd is trivalent, with its 4f electrons held in the core, so their levels are left out of the gap. Our DFT code has no PAW file of Eu, Gd or Yb with 4f in the core, so VASP calculated these cells. The undoped ones are our DFT code's.", "check_against_measurements": "This method missed its check: for six elements, differences between mean shifts were 0.32 V off, where 0.25 was allowed and predicting no change gives 0.44. That supports a large change's direction, and not its size. The other quantities are unchecked. Measured with Gd alone, in other stacks: about −0.35 V from a cap of unknown dose, though +0.11 V without the gate's silicon overlayer (Caraveo-Frescas et al., Applied Physics Letters, 2012). Measured with Ti alone, in other stacks: about +0.25 V for 1 nm of its oxide (Maeng et al., Applied Physics Letters 96, 082905, 2010).", "limits": "There is no silicon channel, gate metal or fixed charge, and the layer was put at the interface by hand. The potentials have no explicit long-range electrostatics. PET-MAD's energies favour large dipoles more than r²SCAN's do, so it probably exaggerates differences between layers. The slab's free faces can set its gap. The melt's height is fixed by an assumed volume for each oxide, which the added thickness mostly repeats.", "note": "This is one small glass. Its step scatters from glass to glass by 0.6 to 1.2 V, depending on the layer, so only the mean of many is a prediction. A state's shares are of its weight inside VASP's PAW spheres, and another division would give other shares.", "zero_of_the_shifts": "The blank only adds HfO₂ to HfO₂, which should shift nothing, yet its vacuum step lies 0.26 ± 0.05 V from that of the stack with no layer, for an unknown cause. So the zero of these shifts is unsure by about that much, and those from the blank were mostly more negative than the measured ones.", "threshold_shift_of_all_cells_V": {"mean": -0.309, "standard_error": 0.072, "cells": 126, "mean_from_the_stack_with_no_layer": -0.04}, "r2SCAN": {"vacuum_step_hafnia_less_silica_eV": -2.106, "slab_gap_eV": 3.199, "highest_filled_state_shares": {"Si": 0.0, "O": 0.9, "Hf": 0.03, "Gd": 0.05, "Ti": 0.01}, "lowest_empty_state_shares": {"Si": 0.0, "O": 0.09, "Hf": 0.01, "Gd": 0.02, "Ti": 0.88}, "threshold_shift_V": 0.085, "largest_force_left_eV_per_angstrom": 0.591, "dopants": {"Gd": {"effective_coordination_number": 5.97, "oxygen_bond_angstrom": 2.33, "share_of_its_oxygens_on_Si": 0.29, "share_of_its_oxygens_on_Hf": 0.54}, "Ti": {"effective_coordination_number": 4.4, "oxygen_bond_angstrom": 1.872, "share_of_its_oxygens_on_Si": 0.44, "share_of_its_oxygens_on_Hf": 0.31}}, "Si_O_Si_bridges": 43, "oxygens_on_one_Si": 10, "O_O_bonds": 0}, "structure_from_the_learned_potentials": {"cell_angstrom": [10.5, 10.5, 29.0], "elements": "Si O O Si O O Si O O O O O O O O O O O Si Si O Si O O O O Si Si O O Si O O Si Si O Si O Si Si O O O O Si Si O O O O O O O Si Si O O O Si Si Si O O Si O O O Si O O O Si O Hf Hf O Hf O O O Hf O O Hf O O O O O O Hf Hf Hf O O O O Hf O Hf Hf O O Hf Hf O O Hf O Hf Hf O Hf O Hf O Hf O O O O O Hf O O Hf O O O Hf O O O O O O O O O O O Hf O Hf O O O O O Gd Gd Ti O O O Ti O O O Ti O Gd Ti O O Gd", "tags": "1101100101110010011011110110010001000101000001111001001000110110100010101112221221122122211212112222111212211222211211112211221211212112212211121111111111111111111111", "positions_angstrom": [[5.601, 10.007, 10.91], [3.362, 6.575, 9.868], [6.627, 9.704, 5.38], [9.448, 2.296, 12.025], [9.594, 8.621, 15.004], [6.718, 4.893, 7.573], [4.509, 2.993, 8.286], [5.886, 2.922, 9.132], [7.6, 8.615, 7.671], [9.837, 0.897, 12.771], [6.899, 6.32, 12.052], [5.814, 2.474, 13.908], [5.556, 5.339, 5.236], [1.045, 4.351, 5.897], [4.279, 9.97, 9.929], [8.348, 3.036, 8.237], [1.243, 9.675, 5.51], [7.526, 4.688, 10.127], [2.823, 6.272, 11.379], [0.204, 8.68, 6.287], [5.625, 8.724, 11.916], [6.706, 1.566, 12.974], [2.579, 3.014, 13.166], [1.378, 9.505, 10.354], [4.457, 6.346, 7.356], [7.877, 2.516, 12.32], [6.687, 7.779, 12.718], [7.862, 9.688, 6.456], [9.864, 2.401, 6.2], [9.44, 6.048, 11.325], [4.021, 10.445, 8.396], [7.293, 3.114, 5.788], [2.915, 6.08, 5.263], [0.537, 2.229, 9.557], [3.371, 5.82, 8.418], [4.822, 3.277, 6.707], [7.117, 3.914, 8.817], [6.83, 9.851, 9.884], [1.555, 5.878, 6.152], [7.942, 6.072, 10.821], [3.652, 4.265, 8.836], [3.831, 10.454, 5.276], [1.917, 5.953, 7.734], [3.85, 1.557, 8.486], [6.113, 4.17, 6.235], [1.583, 3.451, 12.013], [7.616, 7.271, 9.782], [1.784, 7.456, 11.857], [5.788, 0.849, 11.793], [1.891, 1.73, 6.129], [5.171, 9.845, 7.414], [1.672, 2.467, 10.694], [8.015, 0.734, 6.945], [0.844, 2.901, 6.633], [1.573, 9.101, 11.897], [9.223, 9.119, 5.778], [2.683, 10.059, 7.56], [0.941, 3.118, 8.247], [0.22, 9.752, 9.258], [7.848, 8.765, 9.274], [2.395, 0.167, 6.074], [3.951, 6.309, 12.529], [4.122, 5.575, 15.258], [8.362, 2.306, 6.766], [0.396, 0.788, 8.852], [4.749, 7.971, 5.357], [0.517, 7.113, 5.895], [4.431, 6.442, 5.742], [9.27, 9.337, 9.822], [0.293, 8.938, 7.894], [9.653, 2.355, 10.409], [5.069, 9.499, 5.815], [2.191, 7.488, 19.608], [8.989, 0.287, 18.241], [1.003, 5.32, 16.201], [3.548, 9.127, 21.944], [4.666, 7.378, 22.233], [6.031, 0.376, 23.706], [2.175, 3.856, 19.721], [3.547, 5.632, 21.945], [4.663, 0.377, 22.231], [7.388, 3.812, 19.498], [2.111, 1.845, 17.962], [7.329, 9.121, 23.334], [3.548, 2.129, 21.943], [10.17, 7.375, 20.148], [8.799, 5.624, 21.945], [6.075, 2.121, 21.747], [8.473, 0.371, 23.756], [4.862, 3.922, 20.084], [8.776, 7.386, 18.65], [2.08, 9.126, 23.338], [1.145, 5.743, 19.656], [3.224, 3.879, 23.757], [2.746, 9.867, 12.705], [2.391, 3.727, 16.257], [8.473, 3.87, 23.755], [4.663, 3.88, 22.231], [8.478, 7.373, 23.762], [7.326, 2.121, 23.332], [3.582, 0.4, 18.435], [7.368, 7.276, 20.02], [10.171, 8.895, 18.072], [2.078, 2.128, 23.333], [3.507, 3.956, 18.18], [0.782, 3.878, 23.707], [8.8, 9.121, 21.944], [1.108, 9.151, 19.612], [4.902, 7.316, 20.061], [9.917, 7.373, 22.236], [9.913, 3.873, 22.232], [0.829, 9.116, 21.754], [7.328, 5.622, 23.334], [10.136, 0.301, 20.016], [6.025, 8.924, 19.625], [3.23, 7.38, 23.764], [1.002, 2.121, 19.662], [3.607, 1.085, 15.313], [1.344, 10.295, 15.184], [7.373, 1.338, 18.47], [6.076, 9.119, 21.75], [6.036, 7.373, 23.707], [6.076, 2.247, 19.607], [2.159, 9.536, 17.808], [6.032, 3.876, 23.705], [2.078, 5.628, 23.337], [4.669, 2.197, 18.107], [0.825, 2.121, 21.749], [10.05, 3.898, 16.418], [9.074, 4.106, 18.285], [6.076, 5.623, 21.749], [2.28, 5.61, 17.915], [0.826, 5.622, 21.751], [10.165, 4.003, 20.039], [1.265, 7.46, 16.348], [3.224, 0.379, 23.756], [8.798, 2.12, 21.941], [0.803, 5.664, 14.345], [0.786, 7.372, 23.712], [0.782, 0.378, 23.706], [7.492, 0.322, 13.76], [6.175, 5.585, 19.525], [5.075, 0.358, 20.054], [9.914, 0.372, 22.232], [4.852, 5.456, 18.016], [8.189, 8.427, 12.761], [7.674, 9.149, 18.401], [0.19, 9.061, 12.716], [2.276, 0.374, 20.008], [0.814, 1.96, 16.183], [4.015, 3.266, 14.63], [9.062, 9.896, 13.574], [1.926, 4.941, 11.444], [7.745, 5.753, 18.002], [6.075, 7.483, 14.183], [0.369, 9.053, 16.21], [10.014, 2.184, 18.272], [9.78, 0.354, 16.445], [10.26, 5.824, 18.115], [4.333, 6.938, 14.226], [4.749, 9.22, 18.08], [3.338, 7.546, 17.504], [3.033, 10.108, 14.544], [3.619, 8.436, 15.187], [0.034, 3.386, 12.586], [10.22, 6.922, 13.047]]}, "structure_after_r2SCAN": {"cell_angstrom": [10.5, 10.5, 29.0], "elements": "Si O O Si O O Si O O O O O O O O O O O Si Si O Si O O O O Si Si O O Si O O Si Si O Si O Si Si O O O O Si Si O O O O O O O Si Si O O O Si Si Si O O Si O O O Si O O O Si O Hf Hf O Hf O O O Hf O O Hf O O O O O O Hf Hf Hf O O O O Hf O Hf Hf O O Hf Hf O O Hf O Hf Hf O Hf O Hf O Hf O O O O O Hf O O Hf O O O Hf O O O O O O O O O O O Hf O Hf O O O O O Gd Gd Ti O O O Ti O O O Ti O Gd Ti O O Gd", "tags": "1101100101110010011011110110010001000101000001111001001000110110100010101112221221122122211212112222111212211222211211112211221211212112212211121111111111111111111111", "positions_angstrom": [[5.561, 9.96, 10.877], [3.284, 6.575, 9.864], [6.627, 9.704, 5.38], [9.322, 2.361, 12.009], [9.484, 8.494, 14.912], [6.718, 4.893, 7.573], [4.509, 2.993, 8.286], [5.883, 2.935, 9.146], [7.6, 8.615, 7.671], [9.832, 1.206, 13.076], [7.307, 6.384, 12.176], [5.663, 2.45, 13.829], [5.556, 5.339, 5.236], [1.045, 4.351, 5.897], [4.235, 9.922, 9.92], [8.348, 3.036, 8.237], [1.243, 9.675, 5.51], [7.532, 4.735, 10.112], [2.786, 6.33, 11.386], [0.204, 8.68, 6.287], [5.658, 8.645, 11.835], [6.591, 1.548, 12.918], [2.096, 2.844, 13.38], [1.368, 9.516, 10.317], [4.457, 6.346, 7.356], [7.729, 2.488, 12.202], [6.78, 7.851, 12.711], [7.862, 9.688, 6.456], [9.864, 2.401, 6.2], [9.605, 6.258, 10.889], [4.021, 10.445, 8.396], [7.293, 3.114, 5.788], [2.915, 6.08, 5.263], [0.498, 2.23, 9.55], [3.371, 5.82, 8.418], [4.822, 3.277, 6.707], [7.117, 3.914, 8.817], [6.8, 9.936, 9.849], [1.555, 5.878, 6.152], [8.027, 6.14, 10.699], [3.652, 4.265, 8.836], [3.831, 10.454, 5.276], [1.917, 5.953, 7.734], [3.85, 1.557, 8.486], [6.113, 4.17, 6.235], [1.407, 3.504, 12.061], [7.433, 7.355, 9.814], [1.738, 7.507, 11.872], [5.664, 0.786, 11.796], [1.891, 1.73, 6.129], [5.171, 9.845, 7.414], [1.578, 2.548, 10.734], [8.015, 0.734, 6.945], [0.844, 2.901, 6.633], [1.526, 9.159, 11.873], [9.223, 9.119, 5.778], [2.683, 10.059, 7.56], [0.941, 3.118, 8.247], [0.192, 9.756, 9.241], [7.796, 8.814, 9.266], [2.395, 0.167, 6.074], [4.013, 6.432, 12.424], [4.201, 5.427, 15.02], [8.362, 2.306, 6.766], [0.399, 0.793, 8.836], [4.749, 7.971, 5.357], [0.517, 7.113, 5.895], [4.431, 6.442, 5.742], [9.234, 9.354, 9.799], [0.293, 8.938, 7.894], [9.599, 2.216, 10.417], [5.069, 9.499, 5.815], [1.721, 7.617, 19.328], [8.593, 0.333, 17.715], [0.723, 5.385, 15.934], [3.07, 9.299, 21.48], [4.188, 7.55, 21.769], [5.553, 0.548, 23.241], [1.66, 3.898, 19.295], [3.069, 5.804, 21.481], [4.185, 0.549, 21.766], [6.884, 3.83, 18.856], [1.438, 1.82, 17.408], [6.851, 9.293, 22.87], [3.07, 2.302, 21.479], [9.69, 7.489, 19.704], [8.321, 5.796, 21.481], [5.597, 2.294, 21.283], [7.995, 0.543, 23.292], [4.427, 4.079, 19.683], [8.362, 7.519, 18.158], [1.602, 9.298, 22.874], [0.649, 5.886, 19.254], [2.746, 4.051, 23.293], [2.744, 9.912, 12.644], [2.123, 3.864, 16.034], [7.995, 4.042, 23.291], [4.185, 4.052, 21.767], [8.0, 7.545, 23.298], [6.848, 2.293, 22.867], [3.121, 0.6, 17.85], [6.953, 7.5, 19.531], [9.819, 9.071, 17.709], [1.6, 2.3, 22.869], [3.121, 4.142, 17.923], [0.304, 4.05, 23.243], [8.322, 9.293, 21.48], [0.728, 9.334, 19.25], [4.511, 7.602, 19.528], [9.439, 7.545, 21.772], [9.435, 4.045, 21.768], [0.351, 9.288, 21.29], [6.85, 5.794, 22.87], [9.683, 0.387, 19.549], [5.732, 9.28, 19.103], [2.752, 7.552, 23.3], [0.472, 2.2, 19.138], [3.434, 0.964, 15.532], [1.218, 10.262, 14.904], [6.861, 0.892, 18.643], [5.598, 9.291, 21.286], [5.558, 7.545, 23.243], [5.613, 2.323, 19.207], [1.809, 9.566, 17.449], [5.554, 4.048, 23.241], [1.6, 5.8, 22.873], [4.242, 2.398, 17.67], [0.347, 2.293, 21.285], [9.776, 3.939, 16.064], [8.655, 4.233, 17.804], [5.598, 5.795, 21.285], [1.918, 5.741, 17.673], [0.348, 5.794, 21.287], [9.662, 4.211, 19.567], [1.141, 7.466, 16.06], [2.746, 0.551, 23.291], [8.32, 2.292, 21.477], [0.614, 5.709, 14.088], [0.308, 7.544, 23.248], [0.304, 0.55, 23.242], [7.396, 0.404, 13.786], [5.817, 5.769, 19.109], [4.453, 0.555, 19.638], [9.436, 0.544, 21.768], [4.472, 5.648, 17.689], [8.162, 8.692, 12.758], [7.304, 9.179, 17.717], [0.117, 9.24, 12.64], [1.796, 0.576, 19.523], [0.501, 2.093, 15.304], [3.865, 3.2, 14.628], [9.041, 10.077, 13.808], [2.021, 4.932, 11.627], [7.339, 5.878, 17.613], [6.114, 7.507, 14.148], [0.327, 9.048, 16.029], [9.25, 2.26, 17.945], [9.379, 0.451, 15.828], [9.865, 5.982, 17.621], [4.38, 6.914, 14.146], [4.44, 9.523, 17.62], [3.152, 7.633, 17.457], [2.971, 10.045, 14.488], [3.522, 8.362, 15.056], [-0.203, 3.607, 12.432], [10.002, 7.057, 12.852]]}, "run_times": ["melt and quench of 2 cells with the learned potential PET-MAD, 64 runs (166 atoms): 3,699 to 5,642 s each on 4 vCPUs (AMD EPYC).", "r²SCAN relaxation in VASP, 128 runs (166 atoms): 1,316 to 18,866 s each on 16 vCPUs (AMD EPYC, Intel Xeon).", "HSE06 single point in VASP, 4 runs (166 atoms): 1,279 to 2,992 s each on 16 vCPUs (AMD EPYC, Intel Xeon)."]}